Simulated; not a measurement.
{"formula": "LaCo2GaC", "space_group": "Cmcm", "property": "altermagnetism and spin splitting", "method": {"name": "r²SCAN", "program": "dft", "known_error": "Its classing of a given order agreed with a second analysis for all 137 antiferromagnets in our tests, so it is as sure as the calculated order and structure."}, "notes": ["The remaining notes are on the crystal's structure and ground state.", "r²SCAN puts the magnetic metals Cr, Fe and Co too low in energy beside many of their compounds, so one that has been made can seem unstable, most of all where that element is among its competing phases.", "r²SCAN can give a metal moments that are too large, or that the real one lacks, and can choose the wrong order."], "structure": {"cell": {"a": 4.116, "b": 10.789, "c": 6.831}, "sites": [["La", "4c", 0, 0.4408, 0.25], ["Co", "8f", 0, 0.1576, 0.0692], ["Ga", "4c", 0, 0.7257, 0.25], ["C", "4a", 0, 0, 0]], "relaxed_in": "r²SCAN", "starting_structure": "a calculated one from the Alexandria database"}, "values": {"is_altermagnet": false, "largest_spin_moment_within_a_sphere_μB": 1.02}, "ground_state": {"method": "r²SCAN", "program": "dft", "energy_above_hull_meV_per_atom": 136, "magnetic_order": "antiferromagnetic"}, "notes_on_the_results": {"notes": ["In the calculated order, spins are parallel out to 3.02 Å, and opposed in all of the Co–Co pairs at 3.53 Å and in none at 4.12 Å. The real crystal's pattern can be another.", "It isn't an altermagnet, since a translation takes one spin's atoms to the other's, which makes the two spins' bands the same at every k-point. None of the orders that were searched is one."]}}